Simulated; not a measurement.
{"material": "amorphous SiO₂/largely crystalline HfO₂ with an oxide layer of 75% B and 25% Li", "family": "dipole layers between amorphous silica and largely crystalline hafnia", "design": {"dopant": "Li", "codopant": "B", "share": 75}, "added_cations_1e14_per_cm2": {"B": 5.44, "Li": 1.81}, "method": "Learned potentials made this structure. NEP89 quenched the two films, and PET-MAD relaxed them, and then, with every mass set to 25 u, melted the middle of the stack at 5000 K, held it at 3200 K for 4.5 ps, cooled it to 1400 K in 9 ps and then to 100 K, and relaxed it. r²SCAN at 500 eV (PAW, Γ point, dipole correction) then relaxed it for up to 12 steps, towards 0.12 eV/Å. Atoms tagged 0 stayed where the potentials put them, and those tagged 2 moved as one body. The undoped stacks' and crystalline oxides' values were calculated beforehand in the DFT code, with the same PAW files. A threshold shift is the vacuum step of a blank, which is the same stack with a layer of HfO₂, less this stack's.", "check_against_measurements": "This method missed its check: for six elements, differences between mean shifts were 0.32 V off, where 0.25 was allowed and predicting no change gives 0.44. That supports a large change's direction, and not its size. The other quantities are unchecked. No measured shift was compared for B. No measured shift was compared for Li.", "limits": "There is no silicon channel, gate metal or fixed charge, and the layer was put at the interface by hand. The potentials have no explicit long-range electrostatics. PET-MAD's energies favour large dipoles more than r²SCAN's do, so it probably exaggerates differences between layers. The slab's free faces can set its gap. The melt's height is fixed by an assumed volume for each oxide, which the added thickness mostly repeats.", "note": "This is one small glass. Its step scatters from glass to glass by 0.6 to 1.2 V, depending on the layer, so only the mean of many is a prediction. A state's shares are as the DFT code divides it among the atoms, and another division would give other shares.", "zero_of_the_shifts": "The blank only adds HfO₂ to HfO₂, which should shift nothing, yet its vacuum step lies 0.26 ± 0.05 V from that of the stack with no layer, for an unknown cause. So the zero of these shifts is unsure by about that much, and those from the blank were mostly more negative than the measured ones.", "threshold_shift_of_all_cells_V": {"mean": -0.619, "standard_error": 0.096, "cells": 128, "mean_from_the_stack_with_no_layer": -0.355}, "r2SCAN": {"vacuum_step_hafnia_less_silica_eV": -2.448, "slab_gap_eV": 2.997, "highest_filled_state_shares": {"O": 0.96, "Si": 0.03, "Hf": 0.01, "B": 0.0, "Li": 0.0}, "lowest_empty_state_shares": {"O": 0.4, "Si": 0.0, "Hf": 0.56, "B": 0.04, "Li": 0.0}, "threshold_shift_V": 0.83, "largest_force_left_eV_per_angstrom": 0.615, "dopants": {"B": {"effective_coordination_number": 3.12, "oxygen_bond_angstrom": 1.391, "share_of_its_oxygens_on_Si": 0.44, "share_of_its_oxygens_on_Hf": 0.5}, "Li": {"effective_coordination_number": 3.1, "oxygen_bond_angstrom": 1.985, "share_of_its_oxygens_on_Si": 0.57, "share_of_its_oxygens_on_Hf": 0.29}}, "Si_O_Si_bridges": 41, "oxygens_on_one_Si": 14, "O_O_bonds": 0}, "structure_from_the_learned_potentials": {"cell_angstrom": [10.5, 10.5, 28.0], "elements": "O O O O Si O Si O O O O O Si O O Si Si Si O Si Si O O O Si O Si O O Si O O O Si O O O O O Si Si O O Si O O O O O Si Si O O O O O O Si Si O Si O O O Si Si O O Si O O Si O O Hf Hf O O O O O O O O O Hf Hf O Hf O Hf Hf Hf Hf O O Hf O Hf O O O O O O O O Hf Hf O Hf Hf Hf O O O Hf O O O O O O Hf O Hf O O O O O O Hf Hf O O O Hf O O O O Hf Hf B O B B O B O O O O B Li B O O O O Li", "tags": "101100001101111010111001000011101101111100010001011101000000111001010010112112121122211212111222212212111212222211222221211211111212212111122212111111111111111111", "positions_angstrom": [[4.58, 5.974, 12.525], [8.443, 6.073, 7.662], [2.719, 3.535, 17.404], [6.103, 8.018, 12.604], [9.724, 2.888, 8.143], [2.887, 0.908, 7.848], [4.263, 3.494, 6.815], [10.034, 6.24, 5.652], [0.892, 9.619, 9.819], [1.65, 10.171, 12.273], [4.219, 4.968, 6.149], [10.098, 6.632, 9.956], [3.713, 1.664, 8.997], [2.166, 6.014, 10.086], [0.54, 5.202, 12.049], [7.697, 0.242, 5.673], [1.549, 0.354, 10.737], [8.454, 5.959, 6.029], [7.114, 1.61, 10.787], [3.866, 2.688, 13.456], [5.013, 4.695, 11.578], [3.634, 6.554, 8.01], [2.22, 6.694, 5.846], [0.827, 1.728, 11.103], [1.938, 1.7, 6.761], [7.77, 4.581, 5.438], [6.352, 8.117, 5.932], [4.83, 7.526, 5.788], [8.77, 3.563, 11.193], [6.077, 0.503, 10.353], [10.024, 3.462, 13.681], [3.028, 2.708, 6.059], [8.919, 8.792, 8.835], [9.07, 5.64, 9.111], [8.655, 2.882, 6.956], [9.243, 1.861, 9.33], [5.161, 4.334, 16.857], [4.657, 5.175, 10.063], [3.001, 0.961, 10.288], [8.689, 1.986, 10.893], [7.491, 9.409, 8.316], [9.236, 10.458, 5.229], [0.541, 7.594, 7.747], [1.746, 8.654, 12.892], [6.641, 9.567, 5.2], [3.904, 3.24, 8.408], [10.012, 4.357, 8.778], [6.747, 9.685, 9.712], [6.643, 8.289, 7.515], [3.674, 6.38, 9.627], [9.813, 4.939, 13.104], [3.363, 8.306, 13.035], [7.672, 0.173, 7.307], [1.096, 7.689, 11.79], [0.144, 10.117, 7.514], [0.609, 8.67, 5.345], [5.844, 3.1, 6.644], [0.024, 8.908, 8.595], [0.727, 7.261, 6.146], [7.322, 1.73, 5.121], [0.857, 6.338, 10.956], [0.359, 0.765, 14.858], [4.21, 7.661, 10.56], [1.306, 0.767, 5.589], [0.179, 10.134, 5.884], [4.537, 7.554, 12.179], [0.671, 2.4, 7.562], [7.812, 5.499, 10.12], [3.73, 6.478, 6.413], [7.495, 7.1, 5.386], [5.216, 1.149, 9.165], [7.357, 3.101, 6.027], [7.577, 5.289, 19.126], [2.182, 1.711, 19.107], [7.385, 7.109, 22.451], [0.41, 1.795, 13.107], [4.119, 3.431, 12.04], [8.533, 1.859, 22.879], [7.402, 0.627, 16.985], [8.859, 3.61, 21.066], [10.19, 1.774, 19.224], [7.531, 1.97, 19.148], [3.283, 5.355, 22.877], [0.886, 3.606, 20.873], [0.846, 8.858, 22.832], [0.979, 7.096, 18.581], [9.706, 7.71, 15.066], [8.534, 8.857, 22.879], [6.397, 0.272, 18.662], [6.134, 3.611, 20.867], [3.502, 1.612, 17.593], [1.14, 3.564, 18.79], [8.853, 1.956, 17.616], [7.386, 3.609, 22.453], [3.289, 8.862, 22.876], [6.093, 8.86, 22.82], [4.725, 8.861, 21.346], [7.447, 6.66, 17.004], [9.977, 8.86, 21.357], [3.288, 1.86, 22.875], [5.011, 5.346, 19.174], [3.605, 3.609, 21.058], [4.438, 10.111, 17.957], [2.468, 8.922, 18.586], [10.431, 8.842, 19.211], [3.609, 7.11, 21.066], [4.982, 2.064, 16.264], [4.724, 1.861, 21.346], [7.388, 0.108, 22.452], [0.844, 1.861, 22.834], [9.976, 1.86, 21.358], [2.138, 3.608, 22.456], [0.945, 0.036, 18.766], [5.288, 0.009, 11.691], [8.858, 7.112, 21.061], [6.088, 5.36, 22.823], [2.138, 7.109, 22.457], [6.135, 7.108, 20.864], [0.887, 7.112, 20.872], [2.203, 5.35, 19.174], [3.608, 0.112, 21.059], [10.23, 3.577, 17.339], [10.217, 5.455, 19.133], [2.143, 0.109, 22.458], [7.989, 8.369, 14.105], [6.439, 7.04, 18.655], [8.427, 5.489, 12.442], [9.193, 1.128, 12.168], [2.196, 6.703, 17.022], [0.841, 5.364, 22.824], [4.432, 3.712, 14.645], [8.531, 5.362, 22.876], [4.722, 5.359, 21.348], [3.516, 5.46, 17.693], [6.092, 1.862, 22.82], [4.489, 7.69, 18.094], [6.925, 8.912, 18.95], [8.878, 5.32, 17.55], [1.967, 0.522, 16.727], [8.861, 0.109, 21.067], [0.887, 0.108, 20.877], [6.136, 0.108, 20.866], [6.336, 3.69, 18.7], [9.972, 5.362, 21.352], [6.825, 8.788, 13.548], [10.211, 0.355, 17.087], [5.452, 0.32, 13.0], [7.856, 4.637, 11.351], [4.966, 1.973, 19.06], [0.707, 0.57, 16.107], [0.831, 8.489, 14.237], [7.718, 3.612, 17.153], [10.062, 7.067, 16.982], [6.529, 4.281, 11.725], [3.779, 8.878, 18.156], [7.6, 6.961, 11.608], [4.896, 3.389, 15.875], [2.349, 2.297, 13.62], [9.896, 5.949, 14.412], [6.262, 10.04, 13.85], [4.893, 1.385, 13.615], [6.296, 0.809, 15.413]]}, "structure_after_r2SCAN": {"cell_angstrom": [10.5, 10.5, 28.0], "elements": "O O O O Si O Si O O O O O Si O O Si Si Si O Si Si O O O Si O Si O O Si O O O Si O O O O O Si Si O O Si O O O O O Si Si O O O O O O Si Si O Si O O O Si Si O O Si O O Si O O Hf Hf O O O O O O O O O Hf Hf O Hf O Hf Hf Hf Hf O O Hf O Hf O O O O O O O O Hf Hf O Hf Hf Hf O O O Hf O O O O O O Hf O Hf O O O O O O Hf Hf O O O Hf O O O O Hf Hf B O B B O B O O O O B Li B O O O O Li", "tags": "101100001101111010111001000011101101111100010001011101000000111001010010112112121122211212111222212212111212222211222221211211111212212111122212111111111111111111", "positions_angstrom": [[4.499, 5.969, 12.459], [8.443, 6.073, 7.662], [1.783, 3.962, 17.137], [6.082, 8.018, 12.496], [9.724, 2.888, 8.143], [2.887, 0.908, 7.848], [4.263, 3.494, 6.815], [10.034, 6.24, 5.652], [0.922, 9.605, 9.796], [1.7, 10.196, 12.19], [4.219, 4.968, 6.149], [10.1, 6.624, 9.956], [3.713, 1.676, 8.973], [2.185, 5.955, 10.071], [0.551, 5.17, 12.009], [7.697, 0.242, 5.673], [1.55, 0.374, 10.675], [8.454, 5.959, 6.029], [6.975, 1.709, 10.71], [3.711, 2.695, 13.249], [4.993, 4.703, 11.519], [3.634, 6.554, 8.01], [2.22, 6.694, 5.846], [0.734, 1.706, 10.993], [1.938, 1.7, 6.761], [7.77, 4.581, 5.438], [6.352, 8.117, 5.932], [4.83, 7.526, 5.788], [8.718, 3.569, 11.183], [6.036, 0.514, 10.278], [9.956, 3.515, 13.665], [3.028, 2.708, 6.059], [8.92, 8.788, 8.837], [9.067, 5.638, 9.101], [8.655, 2.882, 6.956], [9.168, 1.868, 9.29], [4.258, 4.688, 16.631], [4.715, 5.204, 10.003], [2.988, 1.055, 10.287], [8.564, 2.013, 10.811], [7.491, 9.409, 8.316], [9.236, 10.458, 5.229], [0.541, 7.594, 7.747], [1.801, 8.693, 12.807], [6.641, 9.567, 5.2], [3.904, 3.24, 8.408], [10.012, 4.357, 8.778], [6.794, 9.703, 9.737], [6.643, 8.289, 7.515], [3.676, 6.373, 9.601], [9.82, 4.998, 13.074], [3.406, 8.342, 12.997], [7.672, 0.173, 7.307], [1.144, 7.669, 11.761], [0.144, 10.117, 7.514], [0.609, 8.67, 5.345], [5.844, 3.1, 6.644], [0.024, 8.908, 8.595], [0.727, 7.261, 6.146], [7.322, 1.73, 5.121], [0.878, 6.318, 10.925], [-0.162, 0.694, 14.584], [4.172, 7.678, 10.508], [1.306, 0.767, 5.589], [0.179, 10.134, 5.884], [4.52, 7.548, 12.108], [0.671, 2.4, 7.562], [7.798, 5.511, 10.105], [3.73, 6.478, 6.413], [7.495, 7.1, 5.386], [5.181, 1.049, 9.042], [7.357, 3.101, 6.027], [6.633, 5.726, 18.914], [1.251, 2.176, 18.888], [6.422, 7.568, 22.193], [0.236, 1.839, 12.953], [4.072, 3.398, 11.84], [7.57, 2.318, 22.621], [6.591, 0.99, 16.8], [7.896, 4.07, 20.808], [9.246, 2.212, 18.971], [6.598, 2.424, 18.895], [2.319, 5.815, 22.619], [-0.078, 4.066, 20.615], [-0.117, 9.318, 22.574], [0.067, 7.543, 18.351], [9.699, 7.883, 14.815], [7.571, 9.316, 22.621], [5.476, 0.713, 18.422], [5.17, 4.07, 20.609], [2.597, 2.071, 17.4], [0.209, 4.018, 18.528], [7.946, 2.407, 17.364], [6.422, 4.068, 22.195], [2.325, 9.322, 22.618], [5.129, 9.32, 22.562], [3.761, 9.32, 21.088], [6.476, 7.086, 16.808], [9.013, 9.319, 21.099], [2.324, 2.319, 22.617], [4.051, 5.788, 18.906], [2.641, 4.068, 20.8], [3.513, 10.542, 17.82], [1.535, 9.326, 18.399], [9.489, 9.306, 18.934], [2.646, 7.569, 20.808], [4.22, 2.366, 16.189], [3.761, 2.32, 21.088], [6.425, 0.567, 22.194], [-0.12, 2.32, 22.576], [9.013, 2.32, 21.1], [1.175, 4.067, 22.198], [0.022, 0.49, 18.521], [5.2, 0.046, 11.593], [7.894, 7.572, 20.803], [5.124, 5.819, 22.565], [1.175, 7.568, 22.199], [5.172, 7.567, 20.607], [-0.076, 7.571, 20.614], [1.284, 5.804, 18.885], [2.644, 0.571, 20.801], [9.314, 4.051, 17.101], [9.275, 5.913, 18.909], [1.179, 0.568, 22.2], [7.999, 8.486, 13.866], [5.481, 7.49, 18.424], [8.436, 5.537, 12.409], [9.059, 1.11, 12.051], [1.266, 7.154, 16.742], [-0.123, 5.823, 22.566], [4.186, 3.848, 14.349], [7.567, 5.821, 22.618], [3.758, 5.818, 21.09], [2.592, 5.89, 17.397], [5.129, 2.321, 22.562], [3.546, 8.116, 17.837], [5.964, 9.359, 18.742], [7.923, 5.782, 17.324], [1.166, 0.848, 16.597], [7.897, 0.568, 20.809], [-0.077, 0.568, 20.619], [5.172, 0.568, 20.608], [5.411, 4.13, 18.464], [9.009, 5.822, 21.094], [6.773, 8.848, 13.391], [9.396, 0.909, 16.767], [5.349, 0.336, 12.896], [7.832, 4.667, 11.349], [4.021, 2.424, 18.877], [-0.035, 0.856, 15.872], [0.917, 8.616, 14.158], [6.803, 4.056, 16.91], [9.2, 7.431, 16.751], [6.506, 4.335, 11.766], [2.847, 9.307, 17.953], [7.664, 7.017, 11.493], [4.259, 3.662, 15.69], [2.208, 2.271, 13.478], [9.961, 6.079, 14.306], [6.153, 10.059, 13.736], [4.75, 1.397, 13.525], [5.587, 1.016, 15.241]]}, "run_times": ["melt and quench of 2 cells with the learned potential PET-MAD, 64 runs (162 atoms): 2,270 to 5,914 s each on 4 vCPUs (AMD EPYC, Intel Xeon).", "r²SCAN relaxation, 128 runs (162 atoms): 100 to 643 s each on 16 vCPUs (AMD EPYC, Intel Xeon).", "HSE06 single point, 4 runs (162 atoms): 391 to 588 s each on 16 vCPUs (AMD EPYC)."]}